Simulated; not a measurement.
{"formula": "Ba4Ga3Sn", "space_group": "Pmm2", "property": "orbital make-up of the electronic states", "method": {"name": "r²SCAN, with Löwdin's projections of the states", "program": "our DFT code", "known_error": "In our tests on 61 crystals, our DFT code and VASP agreed within 0.05 eV on a centre and 1 point on a share nine times in ten, but another choice of orbitals often changes a share by 10 to 60% of itself, and typically moves a centre by 0.1 eV, or by 0.3 for an early metal's d and 0.7 for a metal's p."}, "notes": ["Our DFT code projects the states on free atoms' orbitals, made orthogonal by Löwdin's method, and our own script averages over energy, so counts and shares are approximate.", "A shell's centre is the mean energy of the middle 80% of its filled states, over all its element's atoms, and its marks are the means around their 10% and 90% points. Its count includes its share of the bonds, so a formally empty shell has one too.", "Energies are from the Fermi level, and states are counted down to −17 eV. A shell may have gaps between its marks, so its centre is a mean and needn't be a level. Weight in a distant band can pull a mark far out, and the centre too.", "Densities of states are of both spins, and are converged to about 5%, except beside narrow peaks and in dips. Those at the Fermi level are averaged over about 0.1 eV, so beside a steep edge they take in its tail.", "The rest of the states lies in shells that aren't named, such as most elements' outer s, or in no orbital, as between the atoms. Most metals' empty p shells aren't projected on, so their neighbours' counts and shares take in part of that weight.", "The empty d shell of Ba is projected on for the shares, and not for the counts.", "The d shell of Ba is wide enough to take in part of the neighbours' states, so its weight at the Fermi level can be too high.", "These states are calculated without spin–orbit coupling, which would split Ba 5p and Sn 5p."], "caution": "The crystal's structure or ground state is in some doubt; see the notes after the results.", "structure": {"cell": {"a": 4.56, "b": 5.135, "c": 12.57}, "sites": [["Ba", "1a", 0, 0, 0], ["Ba", "1b", 0, 0.5, 0.4945], ["Ba", "1c", 0.5, 0, 0.7144], ["Ba", "1d", 0.5, 0.5, 0.219], ["Ga", "1a", 0, 0, 0.3043], ["Ga", "1b", 0, 0.5, 0.7865], ["Ga", "1c", 0.5, 0, 0.4082], ["Sn", "1d", 0.5, 0.5, 0.9206]], "relaxed_in": "r²SCAN", "starting_structure": "a calculated one from the Alexandria database"}, "values": {"filled_shells": {"Ba 5p": {"electrons_per_atom": 6.0, "centre_eV": -14.12, "lower_mark_eV": -14.4, "upper_mark_eV": -13.9}, "Ga 4s": {"electrons_per_atom": 1.4, "centre_eV": -5.71, "lower_mark_eV": -7.6, "upper_mark_eV": -3.0}, "Ga 4p": {"electrons_per_atom": 2.8, "centre_eV": -1.49, "lower_mark_eV": -6.6, "upper_mark_eV": -0.3}, "Sn 5s": {"electrons_per_atom": 1.5, "centre_eV": -6.87, "lower_mark_eV": -8.0, "upper_mark_eV": -4.2}, "Sn 5p": {"electrons_per_atom": 3.7, "centre_eV": -1.57, "lower_mark_eV": -5.2, "upper_mark_eV": -0.5}}, "states_at_the_fermi_level_per_eV_per_atom": 0.61, "mean_states_per_eV_per_atom_in_ranges_from_the_fermi_level": {"−1.5 to 0 eV": 0.79, "−0.3 to 0 eV": 0.65, "0 to 0.3 eV": 0.73, "0 to 1.5 eV": 0.76}, "shares_at_the_fermi_level_percent": {"Ba 5d": 47, "Ga 4p": 40, "Sn 5p": 4, "Ga 4s": 1, "the rest": 7}, "states_at_the_fermi_level_per_eV_per_atom_of_its_element": {"Ba 5d": 0.58, "Ga 4s": 0.019, "Ga 4p": 0.66, "Sn 5s": 0.007, "Sn 5p": 0.2}}, "ground_state": {"method": "r²SCAN", "program": "our DFT code", "energy_above_hull_meV_per_atom": 75, "magnetic_order": "ferromagnetic", "kind_of_order_is_decided_in_this_method": false}, "notes_on_the_results": {"notes": ["Within 1.5 eV of the Fermi level the density of states, per eV and atom and averaged over about 0.1 eV, is highest (1.06) at +1.00 eV. Within 1.5 eV of the Fermi level it is lowest (0.59) at −0.05 eV.", "The remaining notes are on the crystal's structure and ground state.", "The magnetic order is undecided, since the lowest states are too close to rank with confidence. DFT often gives a metal weak moments that the real one lacks, so this one's may not be real."]}, "run_times": {"this_property": ["Our DFT code, r²SCAN single point with density of states, 2 runs (8 atoms, 168 k-points, 1,170-point k-mesh for the density of states, spin-polarised): 4.9 to 6.0 min each on 16 vCPUs (AMD EPYC).", "Of these, the runs added for the analysis of the shells (methods run: r²SCAN) used 78 vCPU-minutes.", "Of these, the runs added for the analysis of the Fermi level (methods run: r²SCAN) used 95 vCPU-minutes.", "A calculation may also rest on runs that weren't added for it."]}}